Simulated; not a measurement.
{"formula": "Tl3Mn2ScSe6", "space_group": "C2/m", "property": "electric field gradients and quadrupole couplings", "method": {"name": "r²SCAN", "program": "dft", "known_error": "In our tests on 74 crystals, none a known magnet or with a U, 83 quadrupole couplings lay typically 10% from the measured ones, but small ones can be far off, and in four salts with nearly degenerate d orbitals Fe's Mössbauer splittings were mostly 1.6 to 3 times too large."}, "notes": ["The gradients are for atoms at rest. Vzz is the tensor's principal value of largest size. A coupling is the size of eQVzz/h, for the isotope's tabulated quadrupole moment Q (Stone, IAEA, INDC(NDS)-0833, 2021). A site's number counts its element's sites in the structure's order.", "Spin–orbit coupling is left out, which can move the gradients at and beside Tl. In our tests it moved some heavy elements' by next to nothing, and Bi's in Bi₂Se₃ by over half.", "We haven't compared a gradient at Tl1 and Tl2 with measurement, so the known error doesn't cover it.", "The gradients are those of the magnetic state, whose order, uneven filling of the orbitals or slight distortion can give a site a gradient or an asymmetry that the structure's symmetry forbids. Where it makes a site's atoms differ, the largest is given. An NQR line leaves out the hyperfine field of that order, which would split it.", "The remaining notes are on the crystal's structure and ground state.", "Without a U, r²SCAN can turn an insulating sulfide or selenide with moments into a metal, as r²SCAN did GaV₄S₈ in our tests, though most such metals had no gap in HSE06 either.", "r²SCAN can give a metal moments that are too large, or that the real one lacks, and can choose the wrong order."], "values": {"sites": {"Tl1": {"Vzz_1e21_V_per_m2": -8.11, "asymmetry": 0.0}, "Tl2": {"Vzz_1e21_V_per_m2": -8.32, "asymmetry": 0.18}, "Mn": {"Vzz_1e21_V_per_m2": 0.44, "asymmetry": 0.41, "isotope": "55Mn", "quadrupole_coupling_size_MHz": 3.48, "highest_NQR_line_MHz": 1.01}, "Sc": {"Vzz_1e21_V_per_m2": 0.72, "asymmetry": 0.74, "Vzz_axis": "at 66° to its shortest bond (to Se)", "isotope": "45Sc", "quadrupole_coupling_size_MHz": 3.81, "highest_NQR_line_MHz": 0.769}, "Se1": {"Vzz_1e21_V_per_m2": -11.0, "asymmetry": 0.24}, "Se2": {"Vzz_1e21_V_per_m2": -11.6, "asymmetry": 0.05}}}, "structure": {"cell": {"a": 6.767, "b": 11.688, "c": 7.806, "beta": 106.51}, "sites": [["Tl", "2a", 0, 0, 0], ["Tl", "4g", 0, 0.3383, 0], ["Mn", "4h", 0, 0.1673, 0.5], ["Sc", "2d", 0, 0.5, 0.5], ["Se", "4i", 0.2192, 0, 0.688], ["Se", "8j", 0.2347, 0.3284, 0.6929]], "relaxed_in": "r²SCAN", "starting_structure": "a calculated one from the Alexandria database"}, "ground_state": {"method": "r²SCAN", "program": "dft", "energy_above_hull_meV_per_atom": 31, "magnetic_order": "ferromagnetic"}, "notes_on_the_results": {"notes": ["At Tl1, Tl2, Mn, Se1 and Se2, a coarser mesh of k-points may change the gradient by up to a quarter, or by 0.04 × 10²¹ V/m² where it is small."]}, "run_times": {"this_property": ["r²SCAN single point with electric field gradients, 2 runs (12 atoms, spin-polarised): 65 s (648 k-points) and 99 s (360 k-points) on 16 vCPUs."]}}